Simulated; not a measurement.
{"formula": "RbHSO4", "space_group": "Pc", "property": "orbital make-up of the electronic states", "method": {"name": "r²SCAN, with Löwdin's projections of the states", "program": "our DFT code", "known_error": "In our tests on 61 crystals, our DFT code and VASP agreed within 0.05 eV on a centre and 1 point on a share nine times in ten, but another choice of orbitals often changes a share by 10 to 60% of itself, and typically moves a centre by 0.1 eV, or by 0.3 for an early metal's d and 0.7 for a metal's p."}, "notes": ["Our DFT code projects the states on free atoms' orbitals, made orthogonal by Löwdin's method, and our own script averages over energy, so counts and shares are approximate.", "A shell's centre is the mean energy of the middle 80% of its filled states, over all its element's atoms, and its marks are the means around their 10% and 90% points. Its count includes its share of the bonds, so a formally empty shell has one too.", "Energies are from the valence-band top, and states are counted down to −12 eV, or −17 for Rb 4p. A shell may have gaps between its marks, so its centre is a mean and needn't be a level. Weight in a distant band can pull a mark far out, and the centre too.", "The shares of the highest filled and the lowest empty state are means over any states that are degenerate with them. Those within 0.3 eV can differ, since a flatter band nearby can outweigh that state.", "These states are calculated without spin–orbit coupling, which would split Rb 4p.", "The remaining notes are on the crystal's structure and ground state.", "The gap in r²SCAN is typically 20 to 30% too narrow, by our tests."], "caution": "Some of these results are doubtful; see the notes after them.", "values": {"filled_shells": {"Rb 4p": {"electrons_per_atom": 6.0, "centre_eV": -7.99, "lower_mark_eV": -8.1, "upper_mark_eV": -7.5}, "H 1s": {"electrons_per_atom": 0.4, "centre_eV": -8.41, "lower_mark_eV": -10.2, "upper_mark_eV": -4.0}, "S 3p": {"electrons_per_atom": 1.3, "centre_eV": -5.97, "lower_mark_eV": -9.0, "upper_mark_eV": -3.4}, "O 2p": {"electrons_per_atom": 4.9, "centre_eV": -2.75, "lower_mark_eV": -7.1, "upper_mark_eV": -0.3}}, "shares_within_0.3_eV_of_the_valence_band_top_percent": {"O 2p": 99, "the rest": 1}, "shares_within_0.3_eV_of_the_conduction_band_bottom_percent": {"O 2p": 4, "H 1s": 3, "the rest": 92}, "shares_of_the_highest_filled_state_percent": {"O 2p": 99, "the rest": 1}, "shares_of_the_lowest_empty_state_percent": {"O 2p": 3, "H 1s": 3, "the rest": 93}}, "structure": {"cell": {"a": 14.347, "b": 4.585, "c": 14.774, "beta": 120.9}, "sites": [["Rb", "2a", 0, 0.0139, 0], ["Rb", "2a", 0.2508, 0.4184, 0.3296], ["Rb", "2a", 0.5001, 0.1557, 0.7511], ["Rb", "2a", 0.7466, 0.4088, 0.579], ["H", "2a", 0.0035, 0.4313, 0.3046], ["H", "2a", 0.246, 0.0214, 0.0222], ["H", "2a", 0.4974, 0.4032, 0.0653], ["H", "2a", 0.7553, 0.0144, 0.2772], ["S", "2a", 0.2527, 0.4548, 0.0855], ["S", "2a", 0.4991, 0.0201, 0.9874], ["S", "2a", 0.7475, 0.4455, 0.3338], ["S", "2a", 0.997, 0.0084, 0.743], ["O", "2a", 0.0398, 0.2364, 0.3313], ["O", "2a", 0.0908, 0.0946, 0.7362], ["O", "2a", 0.1567, 0.4726, 0.5906], ["O", "2a", 0.215, 0.2211, 0.9947], ["O", "2a", 0.2911, 0.2993, 0.5492], ["O", "2a", 0.3397, 0.3263, 0.1823], ["O", "2a", 0.4004, 0.0961, 0.8892], ["O", "2a", 0.4972, 0.1922, 0.0797], ["O", "2a", 0.5011, 0.2828, 0.5177], ["O", "2a", 0.5973, 0.1054, 0.9883], ["O", "2a", 0.6596, 0.3179, 0.3426], ["O", "2a", 0.7105, 0.3031, 0.7617], ["O", "2a", 0.7831, 0.2167, 0.2775], ["O", "2a", 0.8438, 0.4912, 0.9354], ["O", "2a", 0.9096, 0.1176, 0.146], ["O", "2a", 0.9586, 0.2433, 0.7838]], "relaxed_in": "r²SCAN", "starting_structure": "a calculated one from the Materials Project"}, "ground_state": {"method": "r²SCAN", "program": "our DFT code", "energy_above_hull_meV_per_atom": 0, "magnetic_order": "none"}, "notes_on_the_results": {"notes": ["What a shell has below the lowest energy that is counted, as in the 2s bands of N, O and F, is left out, so its count can be short. That limit may run through a band here, so the marks and centres of H 1s may depend on it.", "The highest energy at which Rb 4p holds most of the states is −7.81 eV, and the next band begins 0.35 eV above that.", "The rest of the states lies in shells that aren't named, such as most elements' outer s, or in no orbital, as between the atoms. At the conduction-band bottom it is so large that the named shells are a poor description. Most metals' empty p shells aren't projected on, so their neighbours' counts and shares take in part of that weight."]}, "run_times": {"this_property": ["Our DFT code, r²SCAN single point with density of states (56 atoms, 54 k-points, 300-point k-mesh for the density of states): 5.3 min on 16 vCPUs (AMD EPYC)."]}}